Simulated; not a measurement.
{"step": "IrCl(CO)3* → IrCl(CO)2* + CO*", "face": "IrSi(011)", "about": "Part of a network of reactions for the thermal atomic layer deposition of IrSi on itself. The slab was cut from the crystal at rev-vdW-DF2's lattice (a = 5.556, b = 3.295, c = 6.265 Å), and is 7.4 Å thick, with its lowest 50% of atoms held and Si outermost. In rev-vdW-DF2 it had the lowest surface energy, by only 1 to 3%, of 38 endings of 9 low-index faces that aren't polar, each in its smallest cell, at chemical potentials midway between those of the film's equilibria with its two neighbouring solids. In rev-vdW-DF2's tests of this slab with Cl, CO and an adatom, a finer k-mesh than the energies' moved an energy of adsorption by up to 0.03 eV (1.6%), and more held layers by 0.07 eV (4.1%), where the percentages are of those energies' mean size.", "method": "Plane-wave PAW DFT in our DFT code. rev-vdW-DF2 made the structures and vibrations, from starts that learned potentials proposed, and r²SCAN+rVV10, optB88-vdW and RPBE are single points on those structures. optB88-vdW is close kin to rev-vdW-DF2, so their agreement shows little, and RPBE has no dispersion, so it binds large fragments too weakly. A star marks what is adsorbed. Each fragment is alone in its cell on a clean face, where a film that grows is crowded and rough. Energies are electronic, with no zero-point energy unless they say so. The slab is Ir48Si48, with its lowest 48 atoms held, in a cell of 1.57 nm² by 25 Å, with a dipole correction. Its k-mesh is 2×2 shifted for structures and 2×2 shifted for energies, which are extrapolated from a Gaussian smearing of 0.2 eV. Each energy had a search for lower electronic states. rev-vdW-DF2's also tested for a magnet, and the other methods have spin only where it found one. Wavenumbers are with the slab held still, so by the reduced mass the stretch of a bond to one of its atoms is too low, by up to about half where that atom is much the lighter. Reactants and products are each at their lowest found, and apart, from runs that aren't among those timed here. For a metal complex that any cycle doses, a whole silane, H2, O2, O3 and N2O, that is only among the forms in which it lands from the gas. Free molecules and solids were relaxed in rev-vdW-DF2 too, in cells and meshes of their own, and each method has one cutoff for them and the slab. Atoms count as bonded within 1.22 times the sum of their covalent radii plus 0.1 Å, and hollows of different stacking aren't told apart.", "search": "The learned potential PET-MAD began 18 scans and 40 guesses with the bonds half made, and refined the lowest, which it also tried at 24 other places. Another learned potential climbed from 32 copies of the lowest tops. DFT tried 1 of the lowest paths, and a lower one may exist. Moves between sites and conformers are taken to be faster than the step. One calculator jumped between all these structures, which is the likely cause of any warning on its trajectory's energy.", "known_errors": ["Against 15 barriers of small molecules on Ru, Rh, Ir and NiAl, derived from measurements (three are those of functionals that match molecular beams, one of them RPBE), the mean absolute error was 0.41 eV (46% of the mean size) in rev-vdW-DF2, 0.50 (55%) in r²SCAN+rVV10, 0.35 (39%) in optB88-vdW and 0.16 (18%) in RPBE. On average rev-vdW-DF2 put the 7 from the gas 0.56 eV (77%) too low, the 5 splittings on the surface 0.29 eV (31%) too low and the 3 recombinations 0.28 eV (22%) too high. In rev-vdW-DF2, 29 differences between them of over 0.2 eV (0.87 on average) were 58% off, and 86% had the right sign. So rev-vdW-DF2 missed our pass mark (0.2 eV and 25%, with differences under 50% off and 85% right in sign). RPBE met it. Trends between faces are barely tested. No measured case had a halogen, a precursor or a large ligand, or was on Mo or a silicide.", "In all 26 whole reactions that were checked against tabulated enthalpies (of metal halides, carbonyls and RuO₄), all four methods put the way from the gaseous precursor to the film too far uphill, by a mean 1.6 to 1.9 eV a molecule (47% to 57% of the mean size). Their spread doesn't show this error, and how it's shared among the steps is unknown.", "A random 162 steps were searched again on PET-MAD alone, about three times as hard and from another seed. In rev-vdW-DF2 its top was over 0.1 eV lower (about 14% of a typical barrier) in 24, and that much higher in 11. Only 10 of the lower ones were converged saddles that lead to the products, and those were at most 0.5 eV lower.", "As a test of the program alone, VASP made r²SCAN+rVV10 single points on the same structures for 1099 steps of smaller fragments without spin. Its barriers differed from our DFT code's by a mean 0.004 eV (0.6% of their mean size), and by at most 0.03."], "outcome": "The top is a saddle that was converged on DFT's forces, with a negative curvature along its mode. DFT relaxations from its two sides gave the structures before and after it. Those could stop at 0.05 eV/Å, so either may be a shelf and no true minimum.", "top_above_the_reactants_eV": {"rev-vdW-DF2": 0.05, "r²SCAN+rVV10": 0.02, "optB88-vdW": 0.06, "RPBE": 0.01, "range": "0.05 eV, of values near zero (0.04 eV without RPBE)"}, "top_above_the_free_molecule_eV": {"rev-vdW-DF2": -2.91, "r²SCAN+rVV10": -3.42, "optB88-vdW": -2.82, "RPBE": -1.56, "range": "1.86 eV, 69% of their mean size (0.60 eV without RPBE)", "signs": "agree"}, "reaction_energy_eV": {"rev-vdW-DF2": -0.51, "r²SCAN+rVV10": -0.6, "optB88-vdW": -0.44, "RPBE": -0.65, "range": "0.21 eV, 38% of their mean size (0.16 eV without RPBE)", "signs": "agree"}, "rates": {"about": "By transition-state theory, at kT/h over the highest in free energy of the top and the two sides, with no tunnelling, diffusion or count of equivalent paths. Where two fragments meet, a constant is per site, and is to be multiplied by both coverages. The adsorbate's atoms vibrate harmonically on a rigid slab, with imaginary modes and those under 50 cm⁻¹ raised to that, which understates the entropy of what is loosely bound.", "°C": [200, 300, 400], "forward": {"rev-vdW-DF2_zero_point_change_to_the_top_eV": -0.01, "rev-vdW-DF2_prefactor_over_the_top_at_300_°C_per_s": "3.8e+12", "log10_rate_constant_per_s": {"rev-vdW-DF2": [12.1, 12.2, 12.3], "r²SCAN+rVV10": [12.4, 12.5, 12.5], "optB88-vdW": [12.0, 12.1, 12.2], "RPBE": [12.5, 12.6, 12.6], "range": [0.5, 0.5, 0.4], "range_without_RPBE": [0.4, 0.4, 0.3]}}, "backward": {"rev-vdW-DF2_zero_point_change_to_the_top_eV": -0.01, "rev-vdW-DF2_prefactor_over_the_top_at_300_°C_per_s": "2.4e+12", "log10_rate_constant_per_s": {"rev-vdW-DF2": [6.5, 7.5, 8.2], "r²SCAN+rVV10": [5.8, 7.0, 7.8], "optB88-vdW": [7.1, 8.0, 8.7], "RPBE": [5.4, 6.7, 7.5], "range": [1.7, 1.3, 1.2], "range_without_RPBE": [1.3, 1.0, 0.9]}}, "from_the_gas": {"about": "Of an ideal gas that is trapped at every collision, and then either leaves or takes this step, on 15 sites a nm².", "collisions_per_site_and_s_at_10_Pa": [4600.0, 4200.0, 3800.0], "log10_chance_per_collision": {"rev-vdW-DF2": [0.0, 0.0, 0.0], "r²SCAN+rVV10": [0.0, 0.0, 0.0], "optB88-vdW": [0.0, 0.0, 0.0], "RPBE": [0.0, 0.0, 0.0], "range": [0.0, 0.0, 0.0], "range_without_RPBE": [0.0, 0.0, 0.0]}}}, "in_rev-vdW-DF2": {"apart": {"IrCl(CO)3*": "Ir to 2 Ir and 1 Si; C to 1 Ir; Cl to 1 Si", "IrCl(CO)2*": "Ir to 2 Ir and 2 Si; Cl to 1 Si", "CO*": "C to 2 Ir"}, "along_the_path": {"before": {"eV_against_the_top_on_the_structures_mesh": -0.05, "parting_Ir1–C4_Å": 2.18, "bonded": "Ir to 2 Ir and 1 Si; C to 1 Ir; Cl to 1 Si"}, "top": {"eV_against_the_top_on_the_structures_mesh": 0.0, "parting_Ir1–C4_Å": 2.55, "bonded": "Ir to 2 Ir and 2 Si; C to 1 Ir; Cl to 1 Si"}, "after": {"eV_against_the_top_on_the_structures_mesh": -0.05, "parting_Ir1–C4_Å": 3.04, "bonded": "Ir to 2 Ir and 2 Si; C to 1 Ir; Cl to 1 Si"}}, "at_the_top": {"bonds_to_the_slab_Å": {"Ir1–Si(s)": [2.3, 3.0], "Ir1–Ir(s)": [2.81, 2.88], "C4–Ir(s)": [1.89], "Cl8–Si(s)": [2.18]}, "own_bonds_Å": {"Ir1–C2": 1.89, "C2–O3": 1.15, "C4–O5": 1.17, "Ir1–C6": 1.88, "C6–O7": 1.15, "Ir1–Cl8": 2.71}, "bader_charge_e": -1.13, "bader_charges_e": {"Ir1": 0.01, "C2": 0.96, "O3": -1.09, "C4": 0.87, "O5": -1.1, "C6": 0.97, "O7": -1.1, "Cl8": -0.66}, "work_function_eV": {"clean": 4.95, "with_it": 5.17}, "d_band_centre_of_the_bonded_atoms_when_clean_eV": -2.11, "largest_move_of_a_slab_atom_Å": 0.49, "wavenumbers_cm-1": "67i 43 51 63 79 86 91 97 115 141 154 269 274 371 411 424 466 474 474 498 505 1894 1989 2025", "structure_Å": "Ir1 0.00 0.00 1.92; C2 -1.19 0.03 3.38; O3 -1.93 -0.08 4.26; C4 -1.24 2.17 1.40; O5 -1.58 2.86 2.28; C6 1.05 -1.51 2.33; O7 1.62 -2.44 2.68; Cl8 1.96 1.81 2.34; Ir(s) -0.82 1.57 -0.35; Ir(s) 1.20 -0.43 -0.59; Si(s) -1.13 -0.94 0.15; Si(s) 1.61 1.85 0.19"}}, "doubts": ["Some of these results are doubtful; see the notes after them."], "notes_on_the_results": {"doubts": ["On PET-MAD the molecule broke as it landed in 38 of 112 tries, so it probably also has a faster way to split than this one."]}, "run_times": ["a search for a fragment's poses with the learned potential PET-MAD (104 atoms): 1,069 s on 16 vCPUs (AMD EPYC).", "a search for a step's saddles with the learned potential PET-MAD (104 atoms): 1,167 s on 16 vCPUs (Intel Xeon).", "rev-vdW-DF2 search for a saddle and its ends in our DFT code, with the learned potential PET-MAD choosing the steps (104 atoms): 509 s on 16 vCPUs (AMD EPYC).", "rev-vdW-DF2 relaxation of a slab in our DFT code (96 atoms): 55 s on 16 vCPUs (AMD EPYC).", "rev-vdW-DF2 single point on a slab in our DFT code, with a search for lower electronic states, 3 runs (96 to 104 atoms): 29 to 303 s each on 16 vCPUs (AMD EPYC).", "r²SCAN+rVV10 single point on a slab in our DFT code, with a search for lower electronic states, 2 runs (96 to 104 atoms): 116 to 283 s each on 16 vCPUs (AMD EPYC, Intel Xeon).", "optB88-vdW single point on a slab in our DFT code, with a search for lower electronic states, 2 runs (96 to 104 atoms): 31 to 80 s each on 16 vCPUs (AMD EPYC).", "RPBE single point on a slab in our DFT code, with a search for lower electronic states, 2 runs (96 to 104 atoms): 21 to 70 s each on 16 vCPUs (AMD EPYC, Intel Xeon).", "searches for saddles and their ends with a learned potential, and not DFT (104 atoms): 25 s on one shared H100.", "rev-vdW-DF2 force constants of an adsorbate by finite differences in our DFT code, 2 runs (104 atoms): 516 to 1,690 s each on 16 vCPUs (AMD EPYC, Intel Xeon)."]}